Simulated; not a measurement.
{"formula": "Mn7Fe", "space_group": "Fm-3m", "property": "magnetic moments under pressure", "method": {"name": "r²SCAN, from cells of slightly less and more volume with the shape and atoms relaxed, at 0 K", "program": "dft", "known_error": "In our tests of r²SCAN on three strongly magnetic metals, the net moment's fall with pressure was within 12% of the measured one in two of them, but three times too small in YFe₂, and in 29 crystals whose d ln m/d ln V was 1 or more, another meta-GGA found no magnetic order in half, and typically differed by a factor of two in the rest."}, "notes": ["r²SCAN can give V, Cr or Mn moments that are too large, or that the real metal lacks, and may then make it far too soft. In one test, on ten metals in which a third or more of the atoms were of those elements and had at least 1 μB, three bulk moduli were 24 to 43% below the measured ones, and the rest within 18%.", "The remaining notes are on the crystal's structure and ground state.", "r²SCAN puts the magnetic metals Cr, Fe and Co too low in energy beside many of their compounds, so one that has been made can seem unstable, most of all where that element is among its competing phases.", "A non-collinear magnetic order, of which none was calculated, may be lower.", "r²SCAN can give a metal moments that are too large, or that the real one lacks, and can choose the wrong order.", "r²SCAN's large moments on Mn made several metals' volumes over 5% too large in our tests."], "caution": "The crystal's structure or ground state is in some doubt; see the notes after the results.", "values": {"log_moment_slope_with_log_volume": 0.68, "hydrostatic_bulk_modulus_GPa": 101}, "structure": {"cell": {"a": 7.552}, "sites": [["Mn", "4a", 0, 0, 0], ["Mn", "24d", 0, 0.25, 0.25], ["Fe", "4b", 0.5, 0.5, 0.5]], "relaxed_in": "r²SCAN", "starting_structure": "a calculated one from the Alexandria database"}, "ground_state": {"method": "r²SCAN", "program": "dft", "energy_above_hull_meV_per_atom": 59, "magnetic_order": "ferrimagnetic"}, "notes_on_the_results": {"notes": ["With 2% less and more volume (steps of 0.02 in ln V), and the shape and atoms relaxed, in the same magnetic order, the pressure changes by +2.14 and −1.89 GPa, which is a bulk modulus of 101 GPa.", "The integral of the spin density's size, which is 3.47 μB per atom, changes by −1.35% when squeezed and by +1.37% when stretched, so d ln m/d ln V is 0.68. The net moment changes by −0.053 and +0.080 μB per formula unit.", "The remaining notes are on the crystal's structure and ground state.", "In its magnetic order, a distortion strains the crystal by up to 2.2%, which is averaged out in the structure that is given."]}, "run_times": {"this_property": ["r²SCAN relaxation in a fixed cell, 5 runs (8 atoms, 10×10×10 k-mesh, spin-polarised, 1 step): 10 to 17 s each on 16 vCPUs (AMD EPYC), summing to 69 s."]}}